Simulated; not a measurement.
{"formula": "Tl4SeClF", "space_group": "P2_1/m", "property": "Bader charges", "method": {"name": "r²SCAN+rVV10, with Bader's analysis of the density", "program": "our DFT code", "known_error": "In our tests on over 100 crystals, our DFT code's and VASP's mean charges of an element differed by 0.01 e in the median, and by about 0.3 e at most, in perchlorates, where our DFT code's match a calculation with all the electrons."}, "notes": ["Sites are numbered by element in the order of the structure's list, and are given only where an element's atoms differ by 0.05 e or more.", "A Bader charge is not an oxidation state: in a salt it's usually smaller, and in an alloy it also counts how the atoms share the space.", "Our own script averages the atoms' charges, and gives any maximum of the density on a bond between two like atoms of a non-metal or metalloid to those atoms.", "The values leave out spin–orbit coupling.", "The remaining notes are on the crystal's structure and ground state.", "Without spin–orbit coupling, the gap in r²SCAN+rVV10 of a halide of Tl or Pb is typically about 10% too narrow.", "With spin–orbit coupling a gap in r²SCAN+rVV10 is usually too narrow, so it needn't be nearer the real one than the gap without."], "values": {"mean_charges_e": {"Tl": 0.62, "Se": -0.93, "Cl": -0.75, "F": -0.79}, "charges_of_unlike_sites_e": {"Tl1": 0.59, "Tl2": 0.66, "Tl3": 0.61}, "mean_basin_volumes_Å3": {"Tl": 29.9, "Se": 33.0, "Cl": 31.5, "F": 14.3}}, "structure": {"cell": {"a": 6.841, "b": 6.874, "c": 9.002, "beta": 110.56}, "sites": [["Tl", "2e", 0.0877, 0.25, 0.4109], ["Tl", "2e", 0.0916, 0.25, 0.8802], ["Tl", "4f", 0.4393, 0.013, 0.248], ["Se", "2e", 0.7498, 0.25, 0.5471], ["Cl", "2e", 0.7382, 0.25, 0.0744], ["F", "2e", 0.3028, 0.25, 0.7103]], "relaxed_in": "r²SCAN+rVV10", "starting_structure": "a calculated one from the Alexandria database"}, "ground_state": {"method": "r²SCAN+rVV10", "program": "our DFT code", "energy_above_hull_meV_per_atom": 59, "magnetic_order": "none"}, "run_times": {"this_property": ["Our DFT code, r²SCAN+rVV10 single point with Bader charges (14 atoms, 96 k-points): 7 s on 16 vCPUs (AMD EPYC)."]}}